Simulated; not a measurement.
{"material": "amorphous Zr₀.₈Ti₀.₂O₂ on GaN", "family": "amorphous insulators on GaN and silicon carbide", "design": {"channel": "GaN", "host": "Zr", "guest": "Ti", "share": 0.2, "nitrogen": 0}, "what": "one periodic stack of amorphous Zr₀.₈Ti₀.₂O₂ and GaN(0001), with two interfaces", "formula": "Ga120Ti7Zr28H18N120O79", "method": "Quenched from the melt with the learned potential PET-MAD, and partly relaxed in r²SCAN with the channel's inner planes held. The barriers use this stack's line-up, HSE06 edges for the channel, and dielectric-dependent PBE0 edges for the vibrating glass. The channel is two mirrored halves, whose backs are capped with hydrogen and face each other across a gap.", "check_against_measurements": {"summary": "Barriers for holes were compared with 18 photoemission values from three groups, mostly of simple oxides on GaN. A change of insulator within one group's values was 0.63 eV off, against 1.03 eV for predicting no change, but among the metal oxides alone it was hardly better than predicting no change. Barriers for electrons failed the same check (1.6 eV off, no better than no change), and oxynitrides, the interface's own dipole and the other properties are unchecked.", "properties": {"barrier for holes": {"bar": "missed, with an error in a change of 0.63 eV, where 0.5 was allowed and predicting no change gives 1.03", "least_change_taken_as_resolved": "0.65 eV"}}, "failed": {"barrier for electrons": "an error in a change of 1.63 eV, against a bar of 0.50 and 1.60 for predicting no change"}}, "known_limit": "Against 12 measured cases on GaN and SiC, ten of this method's conduction edges were within about 0.8 eV, as often high as low. MgO's was about 3 eV too low, and that of an oxide of Al and Ti 1.5 eV too high. So a change in the barrier for electrons between insulators was no better than predicting none.", "caveats": ["By our own rule, a cell is partly crystallised if its cations' strongest Bragg peak is over half a perfect crystal's. Glassy ones have 0.15 to 0.4 of it, and some lie between.", "The hybrid's gaps of these glasses can miss those of real films by about 2 eV either way. Silica's is 9.9 eV against a measured 8.9 (Afanas'ev and Stesmans, 2000), and MgO's barriers on GaN are 2.3 eV for holes and 0.1 for electrons, against a measured 1.2 and 2.8 (Supardan and colleagues, 2019)."], "against_photoemission": "This very pair wasn't compared. In the check's ZrO₂ on GaN, the insulator's conduction edge over the channel's valence edge is 0.32 eV below one group's measured value, and the barrier for holes is 0.75 eV above one group's measured value. This design may miss by another amount.", "quench_ps": 13.8, "partly_crystallised": false, "strongest_bragg_peak_of_the_cations": 0.281, "barriers_ev": {"electrons": 1.357, "holes": 0.769}, "r2scan_gap_at_one_k_point_ev": 2.314, "largest_force_left_ev_angstrom": 0.077, "structure_from_learned_potential": {"lattice_angstrom": [[9.567, 5.524, 0.0], [-9.567, 5.524, 0.0], [0.0, 0.0, 44.19]], "sites_fractional": [["Ga", 0.0012, 0.4996, 0.6342], ["Ga", 0.1655, 0.8321, 0.6353], ["Ga", 0.001, 0.9976, 0.633], ["Ga", 0.1641, 0.3315, 0.6355], ["Ga", 0.3319, 0.6642, 0.6358], ["Ga", 0.3324, 0.1682, 0.6355], ["Ga", 0.4996, 0.4946, 0.6374], ["Ga", 0.6661, 0.8315, 0.6272], ["Ga", 0.5019, 0.9991, 0.6374], ["Ga", 0.6661, 0.3306, 0.6343], ["Ga", 0.8353, 0.6623, 0.6372], ["Ga", 0.8326, 0.1648, 0.6321], ["N", 0.1681, 0.667, 0.62], ["N", 0.3346, 0.9998, 0.6224], ["N", 0.1653, 0.1666, 0.6197], ["N", 0.3342, 0.4975, 0.6218], ["N", 0.4991, 0.8324, 0.6203], ["N", 0.5006, 0.332, 0.6202], ["N", 0.6674, 0.6634, 0.6221], ["N", 0.8328, 0.9974, 0.6186], ["N", 0.6641, 0.1627, 0.62], ["N", 0.8334, 0.4976, 0.6203], ["N", 0.9973, 0.8291, 0.6205], ["N", 0.0, 0.3332, 0.6199], ["Ga", 0.1668, 0.6669, 0.5762], ["Ga", 0.3336, 0.0003, 0.5772], ["Ga", 0.1672, 0.1674, 0.576], ["Ga", 0.3336, 0.4995, 0.5771], ["Ga", 0.4979, 0.8335, 0.5756], ["Ga", 0.4999, 0.333, 0.5764], ["Ga", 0.6668, 0.6637, 0.5762], ["Ga", 0.8347, 0.0009, 0.5746], ["Ga", 0.6655, 0.1661, 0.5761], ["Ga", 0.8335, 0.4996, 0.5763], ["Ga", 0.9995, 0.8321, 0.5764], ["Ga", 0.001, 0.3342, 0.5759], ["N", 0.0, 0.5, 0.5617], ["N", 0.1667, 0.8333, 0.5617], ["N", 0.0, 0.0, 0.5617], ["N", 0.1667, 0.3333, 0.5617], ["N", 0.3333, 0.6667, 0.5617], ["N", 0.3333, 0.1667, 0.5617], ["N", 0.5, 0.5, 0.5617], ["N", 0.6667, 0.8333, 0.5617], ["N", 0.5, 0.0, 0.5617], ["N", 0.6667, 0.3333, 0.5617], ["N", 0.8333, 0.6667, 0.5617], ["N", 0.8333, 0.1667, 0.5617], ["Ga", 0.0, 0.5, 0.5174], ["Ga", 0.1667, 0.8333, 0.5174], ["Ga", 0.0, 0.0, 0.5174], ["Ga", 0.1667, 0.3333, 0.5174], ["Ga", 0.3333, 0.6667, 0.5174], ["Ga", 0.3333, 0.1667, 0.5174], ["Ga", 0.5, 0.5, 0.5174], ["Ga", 0.6667, 0.8333, 0.5174], ["Ga", 0.5, 0.0, 0.5174], ["Ga", 0.6667, 0.3333, 0.5174], ["Ga", 0.8333, 0.6667, 0.5174], ["Ga", 0.8333, 0.1667, 0.5174], ["N", 0.1667, 0.6667, 0.5029], ["N", 0.3333, 1.0, 0.5029], ["N", 0.1667, 0.1667, 0.5029], ["N", 0.3333, 0.5, 0.5029], ["N", 0.5, 0.8333, 0.5029], ["N", 0.5, 0.3333, 0.5029], ["N", 0.6667, 0.6667, 0.5029], ["N", 0.8333, 1.0, 0.5029], ["N", 0.6667, 0.1667, 0.5029], ["N", 0.8333, 0.5, 0.5029], ["N", 0.0, 0.8333, 0.5029], ["N", 1.0, 0.3333, 0.5029], ["Ga", 0.1667, 0.6667, 0.4586], ["Ga", 0.3333, 1.0, 0.4586], ["Ga", 0.1667, 0.1667, 0.4586], ["Ga", 0.3333, 0.5, 0.4586], ["Ga", 0.5, 0.8333, 0.4586], ["Ga", 0.5, 0.3333, 0.4586], ["Ga", 0.6667, 0.6667, 0.4586], ["Ga", 0.8333, 1.0, 0.4586], ["Ga", 0.6667, 0.1667, 0.4586], ["Ga", 0.8333, 0.5, 0.4586], ["Ga", 0.0, 0.8333, 0.4586], ["Ga", 1.0, 0.3333, 0.4586], ["N", 0.0, 0.5, 0.4441], ["N", 0.1667, 0.8333, 0.4441], ["N", 0.0, 0.0, 0.4441], ["N", 0.1667, 0.3333, 0.4441], ["N", 0.3333, 0.6667, 0.4441], ["N", 0.3333, 0.1667, 0.4441], ["N", 0.5, 0.5, 0.4441], ["N", 0.6667, 0.8333, 0.4441], ["N", 0.5, 0.0, 0.4441], ["N", 0.6667, 0.3333, 0.4441], ["N", 0.8333, 0.6667, 0.4441], ["N", 0.8333, 0.1667, 0.4441], ["Ga", 0.0, 0.5, 0.3998], ["Ga", 0.1667, 0.8333, 0.3998], ["Ga", 0.0, 0.0, 0.3998], ["Ga", 0.1667, 0.3333, 0.3998], ["Ga", 0.3333, 0.6667, 0.3998], ["Ga", 0.3333, 0.1667, 0.3998], ["Ga", 0.5, 0.5, 0.3998], ["Ga", 0.6667, 0.8333, 0.3998], ["Ga", 0.5, 0.0, 0.3998], ["Ga", 0.6667, 0.3333, 0.3998], ["Ga", 0.8333, 0.6667, 0.3998], ["Ga", 0.8333, 0.1667, 0.3998], ["N", 0.1667, 0.6667, 0.3854], ["N", 0.3333, 1.0, 0.3854], ["N", 0.1667, 0.1667, 0.3854], ["N", 0.3333, 0.5, 0.3854], ["N", 0.5, 0.8333, 0.3854], ["N", 0.5, 0.3333, 0.3854], ["N", 0.6667, 0.6667, 0.3854], ["N", 0.8333, 1.0, 0.3854], ["N", 0.6667, 0.1667, 0.3854], ["N", 0.8333, 0.5, 0.3854], ["N", 0.0, 0.8333, 0.3854], ["N", 1.0, 0.3333, 0.3854], ["H", 0.3333, 1.0, 0.3623], ["H", 0.1667, 0.1667, 0.3623], ["H", 0.3333, 0.5, 0.3623], ["H", 0.5, 0.8333, 0.3623], ["H", 0.6667, 0.6667, 0.3623], ["H", 0.6667, 0.1667, 0.3623], ["H", 0.8333, 0.5, 0.3623], ["H", 0.0, 0.8333, 0.3623], ["H", 1.0, 0.3333, 0.3623], ["Ga", 0.0026, 0.4985, 0.9994], ["Ga", 0.1681, 0.8333, 0.0007], ["Ga", 0.0017, 0.0032, 0.0015], ["Ga", 0.1687, 0.3289, 0.0004], ["Ga", 0.3345, 0.666, 0.0006], ["Ga", 0.3318, 0.163, 0.9984], ["Ga", 0.5011, 0.5012, 0.9983], ["Ga", 0.6695, 0.8351, 0.0025], ["Ga", 0.5016, 0.9993, 0.0002], ["Ga", 0.6673, 0.3308, 0.9999], ["Ga", 0.8338, 0.6686, 0.0006], ["Ga", 0.8326, 0.1625, 0.9999], ["N", 0.168, 0.666, 0.0146], ["N", 0.3352, 0.9996, 0.0143], ["N", 0.1707, 0.166, 0.0155], ["N", 0.3344, 0.499, 0.0143], ["N", 0.4997, 0.8329, 0.0149], ["N", 0.4992, 0.3322, 0.0126], ["N", 0.6667, 0.6654, 0.0148], ["N", 0.8349, 0.0005, 0.0162], ["N", 0.6672, 0.1649, 0.015], ["N", 0.8345, 0.4995, 0.0137], ["N", 0.0014, 0.8346, 0.0145], ["N", 0.0008, 0.3309, 0.0133], ["Ga", 0.1669, 0.6665, 0.0587], ["Ga", 0.3338, 0.0005, 0.0585], ["Ga", 0.1678, 0.1668, 0.059], ["Ga", 0.3339, 0.4999, 0.0585], ["Ga", 0.4997, 0.8335, 0.059], ["Ga", 0.4995, 0.3331, 0.0577], ["Ga", 0.6664, 0.6659, 0.0588], ["Ga", 0.8338, 0.0006, 0.0595], ["Ga", 0.6668, 0.1663, 0.0588], ["Ga", 0.8335, 0.4997, 0.0583], ["Ga", 0.0002, 0.8336, 0.0588], ["Ga", 0.0001, 0.3329, 0.0582], ["N", 0.0, 0.5, 0.0733], ["N", 0.1667, 0.8333, 0.0733], ["N", 0.0, 0.0, 0.0733], ["N", 0.1667, 0.3333, 0.0733], ["N", 0.3333, 0.6667, 0.0733], ["N", 0.3333, 0.1667, 0.0733], ["N", 0.5, 0.5, 0.0733], ["N", 0.6667, 0.8333, 0.0733], ["N", 0.5, 0.0, 0.0733], ["N", 0.6667, 0.3333, 0.0733], ["N", 0.8333, 0.6667, 0.0733], ["N", 0.8333, 0.1667, 0.0733], ["Ga", 0.0, 0.5, 0.1175], ["Ga", 0.1667, 0.8333, 0.1175], ["Ga", 0.0, 0.0, 0.1175], ["Ga", 0.1667, 0.3333, 0.1175], ["Ga", 0.3333, 0.6667, 0.1175], ["Ga", 0.3333, 0.1667, 0.1175], ["Ga", 0.5, 0.5, 0.1175], ["Ga", 0.6667, 0.8333, 0.1175], ["Ga", 0.5, 0.0, 0.1175], ["Ga", 0.6667, 0.3333, 0.1175], ["Ga", 0.8333, 0.6667, 0.1175], ["Ga", 0.8333, 0.1667, 0.1175], ["N", 0.1667, 0.6667, 0.132], ["N", 0.3333, 1.0, 0.132], ["N", 0.1667, 0.1667, 0.132], ["N", 0.3333, 0.5, 0.132], ["N", 0.5, 0.8333, 0.132], ["N", 0.5, 0.3333, 0.132], ["N", 0.6667, 0.6667, 0.132], ["N", 0.8333, 1.0, 0.132], ["N", 0.6667, 0.1667, 0.132], ["N", 0.8333, 0.5, 0.132], ["N", 0.0, 0.8333, 0.132], ["N", 1.0, 0.3333, 0.132], ["Ga", 0.1667, 0.6667, 0.1763], ["Ga", 0.3333, 1.0, 0.1763], ["Ga", 0.1667, 0.1667, 0.1763], ["Ga", 0.3333, 0.5, 0.1763], ["Ga", 0.5, 0.8333, 0.1763], ["Ga", 0.5, 0.3333, 0.1763], ["Ga", 0.6667, 0.6667, 0.1763], ["Ga", 0.8333, 1.0, 0.1763], ["Ga", 0.6667, 0.1667, 0.1763], ["Ga", 0.8333, 0.5, 0.1763], ["Ga", 0.0, 0.8333, 0.1763], ["Ga", 1.0, 0.3333, 0.1763], ["N", 0.0, 0.5, 0.1908], ["N", 0.1667, 0.8333, 0.1908], ["N", 0.0, 0.0, 0.1908], ["N", 0.1667, 0.3333, 0.1908], ["N", 0.3333, 0.6667, 0.1908], ["N", 0.3333, 0.1667, 0.1908], ["N", 0.5, 0.5, 0.1908], ["N", 0.6667, 0.8333, 0.1908], ["N", 0.5, 0.0, 0.1908], ["N", 0.6667, 0.3333, 0.1908], ["N", 0.8333, 0.6667, 0.1908], ["N", 0.8333, 0.1667, 0.1908], ["Ga", 0.0, 0.5, 0.2351], ["Ga", 0.1667, 0.8333, 0.2351], ["Ga", 0.0, 0.0, 0.2351], ["Ga", 0.1667, 0.3333, 0.2351], ["Ga", 0.3333, 0.6667, 0.2351], ["Ga", 0.3333, 0.1667, 0.2351], ["Ga", 0.5, 0.5, 0.2351], ["Ga", 0.6667, 0.8333, 0.2351], ["Ga", 0.5, 0.0, 0.2351], ["Ga", 0.6667, 0.3333, 0.2351], ["Ga", 0.8333, 0.6667, 0.2351], ["Ga", 0.8333, 0.1667, 0.2351], ["N", 0.1667, 0.6667, 0.2496], ["N", 0.3333, 1.0, 0.2496], ["N", 0.1667, 0.1667, 0.2496], ["N", 0.3333, 0.5, 0.2496], ["N", 0.5, 0.8333, 0.2496], ["N", 0.5, 0.3333, 0.2496], ["N", 0.6667, 0.6667, 0.2496], ["N", 0.8333, 1.0, 0.2496], ["N", 0.6667, 0.1667, 0.2496], ["N", 0.8333, 0.5, 0.2496], ["N", 0.0, 0.8333, 0.2496], ["N", 1.0, 0.3333, 0.2496], ["H", 0.3333, 1.0, 0.2727], ["H", 0.1667, 0.1667, 0.2727], ["H", 0.3333, 0.5, 0.2727], ["H", 0.5, 0.8333, 0.2727], ["H", 0.6667, 0.6667, 0.2727], ["H", 0.6667, 0.1667, 0.2727], ["H", 0.8333, 0.5, 0.2727], ["H", 0.0, 0.8333, 0.2727], ["H", 1.0, 0.3333, 0.2727], ["O", 0.4343, 0.6212, 0.9046], ["O", 0.7666, 0.4914, 0.7845], ["Zr", 0.2283, 0.7056, 0.8712], ["Ti", 0.0223, 0.6635, 0.6973], ["O", 0.8037, 0.7069, 0.8083], ["O", 0.0761, 0.428, 0.7593], ["Zr", 0.0325, 0.0856, 0.762], ["O", 0.363, 0.953, 0.7364], ["Zr", 0.5206, 0.7944, 0.9301], ["Zr", 0.7068, 0.1868, 0.7033], ["Ti", 0.6736, 0.1684, 0.9374], ["O", 0.0435, 0.0544, 0.8492], ["Zr", 0.4353, 0.7431, 0.8105], ["O", 0.6682, 0.3184, 0.6759], ["O", 0.6542, 0.1789, 0.8489], ["O", 0.5148, 0.5231, 0.9566], ["O", 0.1461, 0.5163, 0.8981], ["O", 0.9925, 0.1881, 0.909], ["O", 0.1216, 0.7732, 0.901], ["O", 0.9549, 0.263, 0.8378], ["O", 0.9137, 0.4704, 0.8646], ["Zr", 0.8443, 0.9869, 0.9293], ["O", 0.8604, 0.0623, 0.7861], ["O", 0.8673, 0.042, 0.7271], ["Ti", 0.3277, 0.3236, 0.7024], ["Ti", 0.483, 0.0168, 0.7675], ["Zr", 0.269, 0.487, 0.9293], ["O", 0.2397, 0.3665, 0.8443], ["O", 0.4811, 0.4142, 0.7874], ["O", 0.5145, 0.7641, 0.7346], ["O", 0.6277, 0.0399, 0.7375], ["O", 0.6851, 0.3219, 0.7327], ["O", 1.0, 0.0436, 0.9613], ["Zr", 0.6979, 0.9049, 0.7572], ["Zr", 0.9906, 0.6519, 0.9355], ["Zr", 0.1993, 0.8858, 0.8027], ["O", 0.5105, 0.4775, 0.6786], ["O", 0.1357, 0.8182, 0.6766], ["O", 0.3512, 0.6647, 0.9582], ["Zr", 0.6678, 0.4725, 0.7078], ["O", 0.9781, 0.4768, 0.804], ["Ti", 0.981, 0.1356, 0.6957], ["O", 0.8024, 0.2765, 0.9049], ["O", 0.6668, 0.3015, 0.9585], ["O", 0.8692, 0.7456, 0.8629], ["O", 0.5909, 0.9549, 0.7919], ["O", 0.3144, 0.4777, 0.7244], ["O", 0.3187, 0.1985, 0.6756], ["Zr", 0.3207, 0.9745, 0.9299], ["O", 0.0194, 0.7301, 0.7851], ["O", 0.9829, 0.0053, 0.6738], ["O", 0.2435, 0.0073, 0.84], ["Zr", 0.719, 0.7621, 0.8412], ["O", 0.4337, 0.1196, 0.7913], ["O", 0.6743, 0.6149, 0.7404], ["O", 0.8085, 0.5318, 0.912], ["O", 0.1425, 0.3278, 0.6779], ["O", 0.7238, 0.2391, 0.7879], ["Zr", 0.6994, 0.3674, 0.8812], ["O", 0.4083, 0.851, 0.8483], ["Zr", 0.4731, 0.5432, 0.7568], ["O", 0.0231, 0.5195, 0.9578], ["O", 0.6976, 0.4475, 0.84], ["O", 0.3327, 0.5641, 0.7858], ["O", 0.6926, 0.941, 0.8465], ["Zr", 0.7703, 0.1247, 0.8172], ["Zr", 0.6647, 0.5929, 0.9252], ["O", 0.4982, 0.9981, 0.9571], ["O", 0.0204, 0.5185, 0.6763], ["O", 0.5642, 0.4457, 0.8925], ["O", 0.7026, 0.7791, 0.9093], ["Zr", 0.1389, 0.4308, 0.8052], ["Zr", 0.0707, 0.9098, 0.8712], ["O", 0.8819, 0.8645, 0.7578], ["O", 0.2385, 0.6006, 0.8352], ["O", 0.6786, 0.8511, 0.9612], ["O", 0.1754, 0.6676, 0.7207], ["Zr", 0.1623, 0.1549, 0.9269], ["O", 0.1937, 0.3254, 0.9589], ["O", 0.8026, 0.1369, 0.9583], ["O", 0.3867, 0.8499, 0.9047], ["O", 0.3417, 0.681, 0.6764], ["O", 0.1651, 0.8294, 0.9584], ["O", 0.3378, 0.8329, 0.7873], ["O", 0.1402, 0.1893, 0.7241], ["O", 0.2457, 0.0572, 0.9005], ["Zr", 0.5789, 0.3262, 0.8042], ["O", 0.6024, 0.737, 0.7896], ["O", 0.5209, 0.6113, 0.8465], ["O", 0.1042, 0.7496, 0.842], ["O", 0.3016, 0.1263, 0.9568], ["O", 0.8416, 0.6784, 0.9583], ["Ti", 0.8457, 0.6894, 0.7666], ["O", 0.5331, 0.139, 0.9044], ["Zr", 0.4004, 0.8243, 0.7092], ["Zr", 0.2134, 0.1746, 0.8256], ["Zr", 0.8725, 0.4051, 0.7606], ["O", 0.1481, 0.0266, 0.7865], ["O", 0.8964, 0.5875, 0.733], ["Zr", 0.9795, 0.3311, 0.8808], ["O", 0.8348, 0.1516, 0.6734], ["O", 0.4243, 0.2952, 0.8431], ["O", 0.9099, 0.3163, 0.7193], ["O", 0.8362, 0.6285, 0.6785], ["O", 0.1386, 0.2513, 0.7912], ["O", 0.4632, 0.3619, 0.7293], ["O", 0.2868, 0.3424, 0.9028], ["Ti", 0.4095, 0.4296, 0.8649], ["Zr", 0.5589, 0.0047, 0.874], ["O", 0.6656, 0.9908, 0.9103], ["Zr", 0.9023, 0.5872, 0.8261], ["Zr", 0.1323, 0.4679, 0.7139], ["O", 0.5248, 0.9936, 0.6791], ["O", 0.9911, 0.9544, 0.9094]]}, "structure_after_r2scan": {"lattice_angstrom": [[9.567, 5.524, 0.0], [-9.567, 5.524, 0.0], [0.0, 0.0, 44.19]], "sites_fractional": [["Ga", 0.0009, 0.5007, 0.6342], ["Ga", 0.1651, 0.833, 0.6352], ["Ga", 0.0005, 0.9984, 0.6333], ["Ga", 0.1633, 0.3323, 0.6356], ["Ga", 0.332, 0.6656, 0.6359], ["Ga", 0.3319, 0.1691, 0.636], ["Ga", 0.499, 0.4953, 0.6375], ["Ga", 0.6661, 0.8326, 0.6276], ["Ga", 0.5018, 0.9999, 0.6374], ["Ga", 0.6657, 0.3318, 0.6343], ["Ga", 0.8347, 0.6631, 0.6369], ["Ga", 0.8322, 0.1657, 0.6322], ["N", 0.1679, 0.668, 0.62], ["N", 0.3344, 0.001, 0.6224], ["N", 0.165, 0.1674, 0.6199], ["N", 0.3338, 0.4985, 0.6219], ["N", 0.4992, 0.8334, 0.6203], ["N", 0.4999, 0.3327, 0.6202], ["N", 0.6669, 0.6641, 0.6219], ["N", 0.8328, 0.9985, 0.6187], ["N", 0.664, 0.1638, 0.62], ["N", 0.8334, 0.4986, 0.6201], ["N", 0.9969, 0.8303, 0.6204], ["N", 0.9996, 0.3342, 0.6198], ["Ga", 0.1668, 0.667, 0.5763], ["Ga", 0.3337, 0.0006, 0.5773], ["Ga", 0.1672, 0.1676, 0.5763], ["Ga", 0.3335, 0.4996, 0.5772], ["Ga", 0.498, 0.8337, 0.5758], ["Ga", 0.4997, 0.333, 0.5766], ["Ga", 0.6668, 0.6639, 0.5763], ["Ga", 0.8347, 0.001, 0.5748], ["Ga", 0.6654, 0.1662, 0.5762], ["Ga", 0.8335, 0.4997, 0.5764], ["Ga", 0.9994, 0.8323, 0.5764], ["Ga", 0.0009, 0.3344, 0.576], ["N", 0.0, 0.5, 0.5617], ["N", 0.1667, 0.8333, 0.5617], ["N", 0.0, 0.0, 0.5617], ["N", 0.1667, 0.3333, 0.5617], ["N", 0.3333, 0.6667, 0.5617], ["N", 0.3333, 0.1667, 0.5617], ["N", 0.5, 0.5, 0.5617], ["N", 0.6667, 0.8333, 0.5617], ["N", 0.5, 0.0, 0.5617], ["N", 0.6667, 0.3333, 0.5617], ["N", 0.8333, 0.6667, 0.5617], ["N", 0.8333, 0.1667, 0.5617], ["Ga", 0.0, 0.5, 0.5174], ["Ga", 0.1667, 0.8333, 0.5174], ["Ga", 0.0, 0.0, 0.5174], ["Ga", 0.1667, 0.3333, 0.5174], ["Ga", 0.3333, 0.6667, 0.5174], ["Ga", 0.3333, 0.1667, 0.5174], ["Ga", 0.5, 0.5, 0.5174], ["Ga", 0.6667, 0.8333, 0.5174], ["Ga", 0.5, 0.0, 0.5174], ["Ga", 0.6667, 0.3333, 0.5174], ["Ga", 0.8333, 0.6667, 0.5174], ["Ga", 0.8333, 0.1667, 0.5174], ["N", 0.1667, 0.6667, 0.5029], ["N", 0.3333, 1.0, 0.5029], ["N", 0.1667, 0.1667, 0.5029], ["N", 0.3333, 0.5, 0.5029], ["N", 0.5, 0.8333, 0.5029], ["N", 0.5, 0.3333, 0.5029], ["N", 0.6667, 0.6667, 0.5029], ["N", 0.8333, 1.0, 0.5029], ["N", 0.6667, 0.1667, 0.5029], ["N", 0.8333, 0.5, 0.5029], ["N", 0.0, 0.8333, 0.5029], ["N", 1.0, 0.3333, 0.5029], ["Ga", 0.1667, 0.6667, 0.4586], ["Ga", 0.3333, 1.0, 0.4586], ["Ga", 0.1667, 0.1667, 0.4586], ["Ga", 0.3333, 0.5, 0.4586], ["Ga", 0.5, 0.8333, 0.4586], ["Ga", 0.5, 0.3333, 0.4586], ["Ga", 0.6667, 0.6667, 0.4586], ["Ga", 0.8333, 1.0, 0.4586], ["Ga", 0.6667, 0.1667, 0.4586], ["Ga", 0.8333, 0.5, 0.4586], ["Ga", 0.0, 0.8333, 0.4586], ["Ga", 1.0, 0.3333, 0.4586], ["N", 0.0, 0.5, 0.4441], ["N", 0.1667, 0.8333, 0.4441], ["N", 0.0, 0.0, 0.4441], ["N", 0.1667, 0.3333, 0.4441], ["N", 0.3333, 0.6667, 0.4441], ["N", 0.3333, 0.1667, 0.4441], ["N", 0.5, 0.5, 0.4441], ["N", 0.6667, 0.8333, 0.4441], ["N", 0.5, 0.0, 0.4441], ["N", 0.6667, 0.3333, 0.4441], ["N", 0.8333, 0.6667, 0.4441], ["N", 0.8333, 0.1667, 0.4441], ["Ga", 0.0, 0.5, 0.3998], ["Ga", 0.1667, 0.8333, 0.3998], ["Ga", 0.0, 0.0, 0.3998], ["Ga", 0.1667, 0.3333, 0.3998], ["Ga", 0.3333, 0.6667, 0.3998], ["Ga", 0.3333, 0.1667, 0.3998], ["Ga", 0.5, 0.5, 0.3998], ["Ga", 0.6667, 0.8333, 0.3998], ["Ga", 0.5, 0.0, 0.3998], ["Ga", 0.6667, 0.3333, 0.3998], ["Ga", 0.8333, 0.6667, 0.3998], ["Ga", 0.8333, 0.1667, 0.3998], ["N", 0.1667, 0.6667, 0.3854], ["N", 0.3333, 1.0, 0.3854], ["N", 0.1667, 0.1667, 0.3854], ["N", 0.3333, 0.5, 0.3854], ["N", 0.5, 0.8333, 0.3854], ["N", 0.5, 0.3333, 0.3854], ["N", 0.6667, 0.6667, 0.3854], ["N", 0.8333, 1.0, 0.3854], ["N", 0.6667, 0.1667, 0.3854], ["N", 0.8333, 0.5, 0.3854], ["N", 0.0, 0.8333, 0.3854], ["N", 1.0, 0.3333, 0.3854], ["H", 0.3333, 1.0, 0.3623], ["H", 0.1667, 0.1667, 0.3623], ["H", 0.3333, 0.5, 0.3623], ["H", 0.5, 0.8333, 0.3623], ["H", 0.6667, 0.6667, 0.3623], ["H", 0.6667, 0.1667, 0.3623], ["H", 0.8333, 0.5, 0.3623], ["H", 0.0, 0.8333, 0.3623], ["H", 1.0, 0.3333, 0.3623], ["Ga", 0.0012, 0.501, 0.9991], ["Ga", 0.1677, 0.8347, 0.0004], ["Ga", 0.0015, 0.0055, 0.0013], ["Ga", 0.169, 0.3312, 0.0003], ["Ga", 0.3343, 0.6673, 0.0007], ["Ga", 0.3313, 0.1644, 0.9984], ["Ga", 0.5014, 0.5021, 0.999], ["Ga", 0.6688, 0.8373, 0.003], ["Ga", 0.5011, 0.0005, 1.0], ["Ga", 0.6667, 0.3322, 0.9999], ["Ga", 0.8325, 0.6705, 0.0004], ["Ga", 0.8324, 0.1646, 0.9997], ["N", 0.1675, 0.6674, 0.0145], ["N", 0.3348, 0.0008, 0.0142], ["N", 0.1706, 0.1681, 0.0154], ["N", 0.3345, 0.5007, 0.0144], ["N", 0.4988, 0.8343, 0.0151], ["N", 0.4988, 0.3326, 0.013], ["N", 0.6666, 0.6678, 0.0151], ["N", 0.8353, 0.0031, 0.0162], ["N", 0.6668, 0.1661, 0.0149], ["N", 0.8335, 0.5014, 0.0137], ["N", 0.0012, 0.8365, 0.0143], ["N", 0.0009, 0.3334, 0.0131], ["Ga", 0.1668, 0.6667, 0.0586], ["Ga", 0.3338, 0.0005, 0.0584], ["Ga", 0.1678, 0.167, 0.0589], ["Ga", 0.3338, 0.5001, 0.0585], ["Ga", 0.4994, 0.8337, 0.059], ["Ga", 0.4994, 0.3329, 0.0578], ["Ga", 0.6665, 0.6663, 0.0589], ["Ga", 0.834, 0.001, 0.0595], ["Ga", 0.6666, 0.1663, 0.0587], ["Ga", 0.8334, 0.5, 0.0582], ["Ga", 0.0002, 0.8339, 0.0586], ["Ga", 0.0001, 0.3333, 0.058], ["N", 0.0, 0.5, 0.0733], ["N", 0.1667, 0.8333, 0.0733], ["N", 0.0, 0.0, 0.0733], ["N", 0.1667, 0.3333, 0.0733], ["N", 0.3333, 0.6667, 0.0733], ["N", 0.3333, 0.1667, 0.0733], ["N", 0.5, 0.5, 0.0733], ["N", 0.6667, 0.8333, 0.0733], ["N", 0.5, 0.0, 0.0733], ["N", 0.6667, 0.3333, 0.0733], ["N", 0.8333, 0.6667, 0.0733], ["N", 0.8333, 0.1667, 0.0733], ["Ga", 0.0, 0.5, 0.1175], ["Ga", 0.1667, 0.8333, 0.1175], ["Ga", 0.0, 0.0, 0.1175], ["Ga", 0.1667, 0.3333, 0.1175], ["Ga", 0.3333, 0.6667, 0.1175], ["Ga", 0.3333, 0.1667, 0.1175], ["Ga", 0.5, 0.5, 0.1175], ["Ga", 0.6667, 0.8333, 0.1175], ["Ga", 0.5, 0.0, 0.1175], ["Ga", 0.6667, 0.3333, 0.1175], ["Ga", 0.8333, 0.6667, 0.1175], ["Ga", 0.8333, 0.1667, 0.1175], ["N", 0.1667, 0.6667, 0.132], ["N", 0.3333, 1.0, 0.132], ["N", 0.1667, 0.1667, 0.132], ["N", 0.3333, 0.5, 0.132], ["N", 0.5, 0.8333, 0.132], ["N", 0.5, 0.3333, 0.132], ["N", 0.6667, 0.6667, 0.132], ["N", 0.8333, 1.0, 0.132], ["N", 0.6667, 0.1667, 0.132], ["N", 0.8333, 0.5, 0.132], ["N", 0.0, 0.8333, 0.132], ["N", 1.0, 0.3333, 0.132], ["Ga", 0.1667, 0.6667, 0.1763], ["Ga", 0.3333, 1.0, 0.1763], ["Ga", 0.1667, 0.1667, 0.1763], ["Ga", 0.3333, 0.5, 0.1763], ["Ga", 0.5, 0.8333, 0.1763], ["Ga", 0.5, 0.3333, 0.1763], ["Ga", 0.6667, 0.6667, 0.1763], ["Ga", 0.8333, 1.0, 0.1763], ["Ga", 0.6667, 0.1667, 0.1763], ["Ga", 0.8333, 0.5, 0.1763], ["Ga", 0.0, 0.8333, 0.1763], ["Ga", 1.0, 0.3333, 0.1763], ["N", 0.0, 0.5, 0.1908], ["N", 0.1667, 0.8333, 0.1908], ["N", 0.0, 0.0, 0.1908], ["N", 0.1667, 0.3333, 0.1908], ["N", 0.3333, 0.6667, 0.1908], ["N", 0.3333, 0.1667, 0.1908], ["N", 0.5, 0.5, 0.1908], ["N", 0.6667, 0.8333, 0.1908], ["N", 0.5, 0.0, 0.1908], ["N", 0.6667, 0.3333, 0.1908], ["N", 0.8333, 0.6667, 0.1908], ["N", 0.8333, 0.1667, 0.1908], ["Ga", 0.0, 0.5, 0.2351], ["Ga", 0.1667, 0.8333, 0.2351], ["Ga", 0.0, 0.0, 0.2351], ["Ga", 0.1667, 0.3333, 0.2351], ["Ga", 0.3333, 0.6667, 0.2351], ["Ga", 0.3333, 0.1667, 0.2351], ["Ga", 0.5, 0.5, 0.2351], ["Ga", 0.6667, 0.8333, 0.2351], ["Ga", 0.5, 0.0, 0.2351], ["Ga", 0.6667, 0.3333, 0.2351], ["Ga", 0.8333, 0.6667, 0.2351], ["Ga", 0.8333, 0.1667, 0.2351], ["N", 0.1667, 0.6667, 0.2496], ["N", 0.3333, 1.0, 0.2496], ["N", 0.1667, 0.1667, 0.2496], ["N", 0.3333, 0.5, 0.2496], ["N", 0.5, 0.8333, 0.2496], ["N", 0.5, 0.3333, 0.2496], ["N", 0.6667, 0.6667, 0.2496], ["N", 0.8333, 1.0, 0.2496], ["N", 0.6667, 0.1667, 0.2496], ["N", 0.8333, 0.5, 0.2496], ["N", 0.0, 0.8333, 0.2496], ["N", 1.0, 0.3333, 0.2496], ["H", 0.3333, 1.0, 0.2727], ["H", 0.1667, 0.1667, 0.2727], ["H", 0.3333, 0.5, 0.2727], ["H", 0.5, 0.8333, 0.2727], ["H", 0.6667, 0.6667, 0.2727], ["H", 0.6667, 0.1667, 0.2727], ["H", 0.8333, 0.5, 0.2727], ["H", 0.0, 0.8333, 0.2727], ["H", 1.0, 0.3333, 0.2727], ["O", 0.4501, 0.6215, 0.9076], ["O", 0.7643, 0.4964, 0.7832], ["Zr", 0.2213, 0.7101, 0.8709], ["Ti", 0.0215, 0.6673, 0.697], ["O", 0.8011, 0.7071, 0.8074], ["O", 0.0767, 0.435, 0.7588], ["Zr", 0.0295, 0.0913, 0.7622], ["O", 0.3629, 0.9606, 0.7353], ["Zr", 0.5227, 0.8028, 0.9308], ["Zr", 0.7061, 0.1904, 0.7032], ["Ti", 0.6717, 0.1723, 0.937], ["O", 0.044, 0.0665, 0.8493], ["Zr", 0.4306, 0.7529, 0.8103], ["O", 0.6681, 0.3218, 0.6757], ["O", 0.6496, 0.1836, 0.8489], ["O", 0.5176, 0.5235, 0.9577], ["O", 0.1533, 0.5241, 0.8978], ["O", 0.9943, 0.1981, 0.9095], ["O", 0.1166, 0.7785, 0.9003], ["O", 0.951, 0.2696, 0.8382], ["O", 0.9192, 0.4829, 0.8649], ["Zr", 0.8447, 0.9956, 0.9296], ["O", 0.8574, 0.0684, 0.7864], ["O", 0.8663, 0.0482, 0.7272], ["Ti", 0.3265, 0.3247, 0.7028], ["Ti", 0.4807, 0.0234, 0.7669], ["Zr", 0.2729, 0.4915, 0.9294], ["O", 0.2397, 0.374, 0.8438], ["O", 0.4809, 0.4239, 0.7874], ["O", 0.5112, 0.768, 0.7356], ["O", 0.6274, 0.0443, 0.7372], ["O", 0.6829, 0.3248, 0.7324], ["O", 0.0002, 0.0488, 0.9613], ["Zr", 0.697, 0.9124, 0.7578], ["Zr", 0.9862, 0.659, 0.9353], ["Zr", 0.1964, 0.8926, 0.8025], ["O", 0.5099, 0.4804, 0.6786], ["O", 0.1357, 0.8213, 0.6763], ["O", 0.3511, 0.6677, 0.9584], ["Zr", 0.6675, 0.4767, 0.7079], ["O", 0.9749, 0.4803, 0.8037], ["Ti", 0.9802, 0.1381, 0.6956], ["O", 0.7995, 0.2816, 0.9044], ["O", 0.6636, 0.3032, 0.9586], ["O", 0.8645, 0.7587, 0.8616], ["O", 0.5871, 0.9629, 0.7918], ["O", 0.3135, 0.4806, 0.7238], ["O", 0.3191, 0.1998, 0.6759], ["Zr", 0.3202, 0.979, 0.9296], ["O", 0.0191, 0.7362, 0.7839], ["O", 0.9824, 0.0066, 0.6741], ["O", 0.2402, 0.0148, 0.8397], ["Zr", 0.7127, 0.768, 0.8386], ["O", 0.4334, 0.1285, 0.7902], ["O", 0.6722, 0.6206, 0.7399], ["O", 0.8045, 0.5407, 0.9113], ["O", 0.1399, 0.3298, 0.6777], ["O", 0.7234, 0.2463, 0.7878], ["Zr", 0.7014, 0.3767, 0.8808], ["O", 0.4005, 0.8592, 0.8477], ["Zr", 0.4705, 0.5488, 0.7566], ["O", 0.0163, 0.5251, 0.9576], ["O", 0.6991, 0.4531, 0.8394], ["O", 0.333, 0.5734, 0.7854], ["O", 0.6847, 0.9461, 0.846], ["Zr", 0.7675, 0.1322, 0.8176], ["Zr", 0.6565, 0.5973, 0.9245], ["O", 0.4971, 0.9985, 0.957], ["O", 0.0193, 0.5213, 0.6761], ["O", 0.5617, 0.4469, 0.8917], ["O", 0.7066, 0.7914, 0.9114], ["Zr", 0.1385, 0.4384, 0.8048], ["Zr", 0.0662, 0.9175, 0.8707], ["O", 0.8758, 0.8698, 0.7584], ["O", 0.2352, 0.608, 0.8345], ["O", 0.6764, 0.8621, 0.9621], ["O", 0.1745, 0.672, 0.7204], ["Zr", 0.1625, 0.1596, 0.9267], ["O", 0.1967, 0.3313, 0.9589], ["O", 0.803, 0.1444, 0.9582], ["O", 0.3835, 0.8484, 0.9044], ["O", 0.342, 0.6843, 0.6764], ["O", 0.1644, 0.8324, 0.9583], ["O", 0.3348, 0.8409, 0.7865], ["O", 0.1386, 0.1951, 0.7242], ["O", 0.2448, 0.0615, 0.9005], ["Zr", 0.5775, 0.3333, 0.8039], ["O", 0.6044, 0.7486, 0.7916], ["O", 0.5175, 0.6176, 0.8472], ["O", 0.099, 0.7571, 0.8412], ["O", 0.3012, 0.1284, 0.9568], ["O", 0.8382, 0.6835, 0.9584], ["Ti", 0.8447, 0.6942, 0.7662], ["O", 0.5275, 0.1381, 0.9051], ["Zr", 0.3988, 0.8278, 0.7094], ["Zr", 0.212, 0.182, 0.8253], ["Zr", 0.8716, 0.4102, 0.7603], ["O", 0.1452, 0.0326, 0.7863], ["O", 0.8942, 0.5904, 0.7323], ["Zr", 0.9801, 0.3388, 0.8812], ["O", 0.8338, 0.1535, 0.6734], ["O", 0.4232, 0.3007, 0.8422], ["O", 0.9087, 0.3207, 0.719], ["O", 0.8354, 0.6311, 0.6781], ["O", 0.1361, 0.2581, 0.7908], ["O", 0.463, 0.3662, 0.7294], ["O", 0.2864, 0.3463, 0.9023], ["Ti", 0.4084, 0.4338, 0.8647], ["Zr", 0.5549, 0.0084, 0.8737], ["O", 0.6647, 0.998, 0.9102], ["Zr", 0.902, 0.5936, 0.8254], ["Zr", 0.1307, 0.4713, 0.7137], ["O", 0.5241, 0.9959, 0.679], ["O", 0.9921, 0.965, 0.9091]]}, "definitions": "The barrier for holes is the channel's valence edge less the insulator's, and that for electrons is the insulator's conduction edge less the channel's. By our own rule, the glass's valence edge passes over one filled level for every 20 anions, which in oxides usually puts it 0.2 to 0.7 eV under the highest, and with nitrogen can put it further. Its conduction edge passes over up to as many empty levels that are spread over fewer than ten atoms.", "run_times": ["r²SCAN and HSE06 on the channel's crystal (4 atoms): 11 s on 16 vCPUs (Intel Xeon).", "melt, quench and vibrations of the glass with PET-MAD, 6 runs (105 atoms): 2,358 to 2,592 s each on 4 vCPUs (AMD EPYC).", "r²SCAN relaxation of the glass in the DFT code, 6 runs (105 atoms): 241 to 847 s each on 16 vCPUs (AMD EPYC, Intel Xeon).", "levels of the glass in the DFT code, once with HSE06 and twice with dielectric-dependent PBE0, 6 runs (105 atoms): 270 to 961 s each on 16 vCPUs (AMD EPYC, Intel Xeon).", "melt and quench of the insulator on the channel with PET-MAD, 10 runs (282 atoms): 714 to 2,606 s each on 16 vCPUs (AMD EPYC, Intel Xeon).", "r²SCAN relaxation of the stack in the DFT code, 10 runs (372 atoms): 401 to 894 s each on 16 vCPUs (AMD EPYC, Intel Xeon)."]}